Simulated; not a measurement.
{"formula": "PtIn", "space_group": "P6_3/mmc", "property": "orbital make-up of the electronic states", "method": {"name": "r²SCAN, with Löwdin's projections of the states", "program": "our DFT code", "known_error": "In our tests on 61 crystals, our DFT code and VASP agreed within 0.05 eV on a centre and 1 point on a share nine times in ten, but another choice of orbitals often changes a share by 10 to 60% of itself, and typically moves a centre by 0.1 eV, or by 0.3 for an early metal's d and 0.7 for a metal's p."}, "notes": ["Our DFT code projects the states on free atoms' orbitals, made orthogonal by Löwdin's method, and our own script averages over energy, so counts and shares are approximate.", "A shell's centre is the mean energy of the middle 80% of its filled states, over all its element's atoms, and its marks are the means around their 10% and 90% points. Its count includes its share of the bonds, so a formally empty shell has one too.", "Energies are from the Fermi level, and states are counted down to −12 eV, or −17 for In 5s and In 5p. A shell may have gaps between its marks, so its centre is a mean and needn't be a level. Weight in a distant band can pull a mark far out, and the centre too.", "Densities of states are of both spins, and are converged to about 5%, except beside narrow peaks and in dips. Those at the Fermi level are averaged over about 0.1 eV, so beside a steep edge they take in its tail.", "The rest of the states lies in shells that aren't named, such as most elements' outer s, or in no orbital, as between the atoms. Most metals' empty p shells aren't projected on, so their neighbours' counts and shares take in part of that weight.", "These states are calculated without spin–orbit coupling, which would split In 5p and Pt 5d."], "structure": {"cell": {"a": 4.104, "c": 5.576}, "sites": [["Pt", "2a", 0, 0, 0], ["In", "2c", "1/3", "2/3", 0.25]], "relaxed_in": "r²SCAN", "starting_structure": "a calculated one from the Open Quantum Materials Database"}, "values": {"filled_shells": {"Pt 5d": {"electrons_per_atom": 9.0, "centre_eV": -3.17, "lower_mark_eV": -5.0, "upper_mark_eV": -1.7}, "In 5s": {"electrons_per_atom": 1.2, "centre_eV": -5.62, "lower_mark_eV": -8.2, "upper_mark_eV": -1.2}, "In 5p": {"electrons_per_atom": 1.8, "centre_eV": -3.68, "lower_mark_eV": -7.3, "upper_mark_eV": -0.6}}, "states_at_the_fermi_level_per_eV_per_atom": 0.3, "mean_states_per_eV_per_atom_in_ranges_from_the_fermi_level": {"−1.5 to 0 eV": 0.33, "−0.3 to 0 eV": 0.34, "0 to 0.3 eV": 0.28, "0 to 1.5 eV": 0.34}, "shares_at_the_fermi_level_percent": {"In 5p": 52, "Pt 5d": 24, "In 5s": 14, "the rest": 9}, "states_at_the_fermi_level_per_eV_per_atom_of_its_element": {"Pt 5d": 0.14, "In 5s": 0.085, "In 5p": 0.31}}, "ground_state": {"method": "r²SCAN", "program": "our DFT code", "energy_above_hull_meV_per_atom": 0, "magnetic_order": "none"}, "notes_on_the_results": {"notes": ["Within 1.5 eV of the Fermi level the density of states, per eV and atom and averaged over about 0.1 eV, is highest (0.58) at the lower end of that range. Within 1.5 eV of the Fermi level it is lowest (0.25) at −1.35 eV."]}, "run_times": {"this_property": ["Our DFT code, r²SCAN single point with density of states (4 atoms, 700 k-points, 4,332-point k-mesh for the density of states): 16 s on 4 vCPUs (AMD EPYC)."]}}